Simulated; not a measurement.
{"formula": "MnAlF5", "space_group": "C2/c", "property": "dielectric response", "method": {"name": "r²SCAN+U (U = 1.7 eV on Mn) finite displacements for the vibrations and the Born charges, by forces and Berry phases, and HSE06 perturbation theory for the electronic permittivity, at 0 K, in its magnetic order", "program": "dft", "known_error": "In our tests of this method on magnetic insulators in which HSE06 gave a value, most of them with a U, the electronic permittivity was typically 5% from the measured one (12 crystals, whose mean errors reached 10%), and the static one typically 7% (15, many measured at room temperature, whose mean errors reached 21%)."}, "notes": ["Perturbation theory here doesn't take r²SCAN with spin, so the electronic permittivity is HSE06's, on the same structure.", "The indices and the reflectance, at normal incidence, hold well below the gap and above the vibrations, and the polarisability is by Clausius and Mossotti's relation. A single permittivity is a mean over directions, and the single index and the reflectance follow from the mean electronic permittivity. The principal indices are listed lowest first, and the birefringence is their spread.", "Tensors have x along a and y in the plane of a and b, and a Born tensor is that of the atom at its site's listed position, with a row for each direction of the field. An element's sites are numbered in the structure's order.", "The listed frequencies are harmonic, at Γ and transverse, with each degenerate set given once. Stability away from Γ wasn't calculated.", "The remaining notes are on the crystal's structure and ground state.", "In our tests on five chlorides and bromides, the gap in r²SCAN with a U was up to 1.5 eV too narrow. We have tested no fluoride, whose gap may be several eV too narrow.", "r²SCAN+U can choose the wrong magnetic order, or give one to a crystal that really has none."], "structure": {"cell": {"a": 8.4, "b": 6.174, "c": 7.171, "beta": 115.35}, "sites": [["Mn", "4e", 0, 0.4671, 0.25], ["Al", "4a", 0, 0, 0], ["F", "4e", 0, 0.0544, 0.25], ["F", "8f", 0.015, 0.2905, 0.9776], ["F", "8f", 0.2327, 0.0234, 0.6198]], "relaxed_in": "r²SCAN+U (U = 1.7 eV on Mn)", "starting_structure": "a calculated one from the Open Quantum Materials Database"}, "values": {"static_permittivity": 7.22, "electronic_permittivity": 2.04, "ionic_permittivity": 5.18, "refractive_index": 1.43, "principal_refractive_indices": [1.425, 1.426, 1.435], "birefringence": 0.01, "reflectance_below_the_gap": 0.031, "electronic_polarisability_Å3_per_formula_unit": 5.16, "static_permittivity_tensor": [[5.29, 0, -1.46], [0, 8.68, 0], [-1.46, 0, 7.7]], "electronic_permittivity_tensor": [[2.04, 0, -0.01], [0, 2.03, 0], [-0.01, 0, 2.05]], "born_charges_e": [{"site": "Mn", "mean": 2.35, "tensor": [[2.42, 0, -0.02], [0, 2.19, 0], [-0.02, 0, 2.44]]}, {"site": "Al", "mean": 3.01, "tensor": [[3.02, -0.1, 0.06], [-0.07, 3.05, 0.12], [0.04, 0.07, 2.95]]}, {"site": "F1", "mean": -1.09, "tensor": [[-0.86, 0, 0.34], [0, -0.99, 0], [0.34, 0, -1.42]]}, {"site": "F2", "mean": -1.09, "tensor": [[-0.78, -0.05, 0.2], [-0.04, -1.4, 0.09], [0.2, 0.09, -1.09]]}, {"site": "F3", "mean": -1.05, "tensor": [[-1.51, -0.06, -0.38], [-0.05, -0.73, -0.01], [-0.38, -0.02, -0.89]]}], "infrared_active_frequencies_cm-1": [128, 141, 155, 168, 207, 228, 231, 242, 259, 297, 314, 367, 375, 413, 441, 556, 563, 572, 624, 653, 672], "permittivity_that_each_adds": [1.25, 0.01, 1.86, 0.0, 0.03, 0.01, 0.07, 0.01, 0.51, 0.0, 0.48, 0.21, 0.0, 0.02, 0.01, 0.04, 0.07, 0.22, 0.1, 0.28, 0.01], "other_optical_frequencies_cm-1": [38, 60, 75, 97, 162, 208, 221, 231, 262, 299, 319, 333, 349, 440, 453, 496, 605, 658], "highest_polar_longitudinal_frequency_cm-1": 792}, "ground_state": {"method": "r²SCAN+U", "program": "dft", "energy_above_hull_meV_per_atom": 13, "magnetic_order": "antiferromagnetic"}, "notes_on_the_results": {"notes": ["Of the 5.18 that the ions add to the mean permittivity, 1.86 comes from the vibration at 155 cm⁻¹ (kinetic energy 58% Mn and 42% F), 1.25 from that at 128 cm⁻¹ (57% Mn and 38% F) and 0.51 from that at 259 cm⁻¹ (51% F and 49% Mn). The polar vibrations' mean frequency, weighted by what each adds and taken over inverse squares, is 173 cm⁻¹.", "The lowest optical vibration's kinetic energy is 100% F, and the highest one's 56% F and 44% Al.", "The structure's symmetry forbids piezoelectricity.", "For comparison, the crystal was relaxed again and calculated wholly in PBEsol, with a U of 3.9 eV on Mn. Its volume there is 1.4% larger. Its gap on the k-mesh is then 4.81 eV. That gives a mean electronic permittivity of 2.18 and a static one of 8.05, with the lowest vibration at 42 cm⁻¹. That relaxation, and any run in PBEsol with phonons or Berry phases, count in this record's times, but not in its values."]}, "run_times": {"this_property": ["r²SCAN+U finite-difference Γ-point phonons with their ground state (14 atoms, 60 k-points, spin-polarised): 7.3 min on 16 vCPUs (Intel Xeon).", "r²SCAN+U single point with Berry-phase polarisation (14 atoms, 100 k-points, spin-polarised): 43 s on 4 vCPUs (Intel Xeon).", "r²SCAN+U single point with Berry-phase polarisation, 21 runs (14 atoms, 100 k-points, spin-polarised): 6 to 23 s each on 16 vCPUs, summing to 4.6 min.", "HSE06 single point (14 atoms, 16 k-points, spin-polarised): 9 s on 16 vCPUs (AMD EPYC).", "HSE06 DFPT permittivity and Born charges with their ground state (14 atoms, 16 k-points, further k-points of its own for the field's response, spin-polarised): 2.9 min on 16 vCPUs (Intel Xeon).", "PBEsol+U single point (14 atoms, 60 k-points, spin-polarised): 18 s on 4 vCPUs (Intel Xeon).", "PBEsol+U single point (14 atoms, 245 k-points, spin-polarised): 20 s on 16 vCPUs (Intel Xeon).", "PBEsol+U relaxation (14 atoms, 60 k-points, spin-polarised, 7 steps): 14 s on 16 vCPUs (Intel Xeon).", "PBEsol+U single point with band energies, 2 runs (14 atoms, 245 k-points, spin-polarised): 14 s (bands at 20 k-points) and 25 s (bands at 106 k-points) on 16 vCPUs (Intel Xeon).", "PBEsol+U DFPT Γ-point phonons, permittivity and Born charges with their ground state (14 atoms, 60 k-points, further k-points of its own for the field's response, spin-polarised): 52 s on 16 vCPUs (Intel Xeon).", "Together these used 4.6 vCPU-hours."]}}